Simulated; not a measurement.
{"material": "TiGe₂ on InGaP₂(001)", "family": "semiconductors under one contact", "design": {"semiconductor": "InGaP2", "face": "(001)", "contact": "TiGe2"}, "name": "TiGe₂ on InGaP₂(001)", "semiconductor": "InGaP2", "semiconductor_face": "(001)", "contact": "TiGe2", "contact_structure": "C54", "contact_space_group": "Fddd", "spin": "none, so any magnetic order is left out", "terminating_element": null, "segregated_element": null, "method": "Periodic cells of alternating semiconductor and contact, each with two interfaces and its own orientation of the contact, which takes the strain. The learned potential PET-MAD chose each cell's endings and arrangement. Our DFT code then relaxed all but the semiconductor's middle in r²SCAN (PAW, 480 eV). A barrier joins r²SCAN's Fermi level to the bulk's HSE06 band edges through the electrostatic potential in that middle, with spin–orbit coupling in the valence edge. It and the interface energy are means of the cell's two interfaces. The interface energy is against the bulk semiconductor and the strained contact, whose strain energy is the learned potential's, at the chemical potentials given, which are in the middle of any range that is left free, and against the pure element for any added atoms. That with no reservoir has each cell at the potentials that favour it least, of those that the two crystals allow with the difference between the two mixed elements held as given. A relaxation has settled once its forces are under 0.12 eV/Å and the next step promises under 0.03 eV, or once they are under 0.35 eV/Å and two steps have gained under 0.03 eV.", "check_against_measurements": {"summary": "The calculated electron barriers were compared with 84 published values, for cleanly laid metals and a few silicides on 16 semiconductors, and their difference between two semiconductors under one contact was 0.42 eV off (root mean square), or 0.38 eV without two partly finished cases. Diamond, SiC, GaN and ZnO were then set aside, as their barriers had been 0.6 to 1.2 eV off in separate checks of changing the contact, and on the other eleven it was 0.30 eV off, against 0.58 eV for predicting none, with barriers that were 0.16 eV too low on average, and nearly 0.4 eV on ZnS, ZnTe and CdTe. The difference between two contacts on one III–V crystal was worse than predicting none, and so was that between two nitrides or other such compounds on Si or Ge. On Ge, counting a later comparison, six of the seven contacts that were calculated under 0.35 eV measure 0.49 to 0.60. The ordered alloys, InAs, GaSb, AlSb, AlP, BP, BAs, BeTe, CdSe, the polar faces of CdS, compound contacts on any of these but Si and Ge, hole barriers, interface energies and the effect of changing the face are unchecked.", "properties": {"electron barrier": {"bar": "missed, with an error in a change of 0.42 eV, against a bar of 0.40 and 1.50 for predicting no change, once two partly finished cases are counted", "least_change_taken_as_resolved": "0.45 eV"}}, "failed": {"a barrier's change between two contacts on one III–V crystal": "an error in a change of 0.22 eV, against a bar of 0.40 and 0.17 for predicting no change", "a barrier's change between two nitrides or other such compounds on Si or Ge": "an error in a change of 0.36 eV, against a bar of 0.40 and 0.26 for predicting no change"}}, "notes": ["every interface is clean and at 0 K; the search lets the outer 3 to 4 Å of each crystal mix, which for a reactive metal can take up most or all of the contact, as that may be only 11 Å thick", "the search is short and can miss the lowest arrangement, and the barriers have no image lowering or band bending", "the k-mesh is shifted to leave out the zone's centre, so states at a band's very edge aren't sampled; a negative barrier means that the Fermi level lies in the band, and its size is rough", "VASP supplied the band edges' small steps from the k-mesh to the true extrema, and the spin–orbit shift", "the two mixed elements' chemical potentials differ as the energies of formation of InP and GaP do, or as nearly as the contact allows", "InGaP₂ is an ordered crystal, which stands for the alloy with equal parts"], "caution": "Some of these results are doubtful; see the notes after them.", "electron_barrier_eV": 0.73, "hole_barrier_eV": 1.01, "hse06_band_gap_eV": 1.73, "interface_energy_J_per_m2": 0.73, "interface_energy_with_no_reservoir_J_per_m2": 1.23, "values_are": "means over the cells", "cells_without_a_result": 0, "barrier_standard_error_eV": 0.1, "barrier_standard_error_is": "from the 0.14 eV by which such a contact's cells usually scatter", "chemical_potentials_against_the_elements_eV": {"In": -0.35, "Ga": -0.64, "P": -0.35, "Ti": -0.6, "Ge": -0.3}, "cells": [{"contact_face": "(111)", "contact_strains_percent": [0.9, -2.3], "area_angstrom2": 96.1, "formula": "Ga24Ge54In24P53Ti36", "electron_barrier_eV": 0.7, "hole_barrier_eV": 1.03, "interface_energy_J_per_m2": 0.62, "rough_electron_barriers_at_the_semiconductors_upper_and_lower_faces_from_the_field_in_its_middle_eV": [0.64, 0.76], "k_mesh": [4, 2, 1], "largest_force_eV_per_angstrom": 0.061, "relaxation_settled": true, "thickest_mixed_layer_angstrom": 1.3, "contact_atoms": 90, "contact_atoms_over_3.6_angstrom_from_the_semiconductors": 54, "structure_from_the_learned_potential": {"lattice_angstrom": [[8.004, 0.0, 0.0], [0.0, 12.006, 0.0], [-1.063, -3.18, 39.001]], "species": ["Ge", "Ge", "Ge", "Ge", "Ge", "Ge", "Ge", "Ge", "Ge", "Ge", "Ge", "Ti", "Ti", "Ti", "Ge", "Ti", "Ti", "Ti", "Ti", "Ti", "Ge", "P", "Ge", "P", "P", "P", "Ti", "Ti", "P", "P", "In", "In", "In", "In", "In", "In", "P", "P", "P", "P", "P", "P", "Ga", "Ga", "Ga", "Ga", "Ga", "Ga", "P", "P", "P", "P", "P", "P", "In", "In", "In", "In", "In", "In", "P", "P", "P", "P", "P", "P", "Ga", "Ga", "Ga", "Ga", "Ga", "Ga", "P", "P", "P", "P", "P", "P", "In", "In", "In", "In", "In", "In", "P", "P", "P", "P", "P", "P", "Ga", "Ga", "Ga", "Ga", "Ga", "Ga", "P", "P", "P", "P", "P", "P", "In", "In", "In", "In", "In", "In", "P", "P", "P", "P", "P", "P", "Ga", "Ga", "Ga", "Ga", "Ga", "Ga", "Ti", "P", "P", "Ge", "P", "P", "Ti", "P", "Ge", "Ge", "Ti", "Ge", "Ge", "Ti", "Ti", "Ti", "Ti", "Ti", "Ti", "Ti", "Ge", "Ge", "Ge", "Ge", "Ge", "Ge", "Ge", "Ge", "Ge", "Ge", "Ge", "Ge", "Ge", "Ge", "Ge", "Ti", "Ti", "Ti", "Ti", "Ti", "Ti", "Ti", "Ti", "Ge", "Ge", "Ge", "Ge", "Ge", "Ge", "Ge", "Ge", "Ge", "Ge", "Ge", "Ge", "Ge", "Ge", "Ge", "Ge", "Ti", "Ti", "Ti", "Ti", "Ti", "Ti", "Ti", "Ti", "Ge", "Ge", "Ge", "Ge"], "cartesian_positions_angstrom": [[1.686, 11.886, -15.854], [5.733, 2.883, -15.806], [1.716, 5.858, -15.792], [5.666, 8.916, -15.784], [4.125, 0.862, -15.491], [0.096, 9.824, -15.458], [4.173, 6.788, -15.411], [0.159, 3.772, -15.301], [7.413, 7.027, -14.586], [3.44, 4.035, -14.506], [7.379, 0.968, -14.343], [1.847, 1.91, -14.32], [1.798, 7.945, -14.284], [5.724, 10.998, -14.264], [3.364, 9.928, -14.217], [5.901, 4.911, -14.231], [0.87, 10.939, -13.313], [4.877, 2.02, -13.275], [5.026, 7.827, -13.245], [1.012, 4.971, -13.153], [3.272, 0.072, -12.798], [2.854, 6.635, -12.5], [0.092, 8.292, -12.314], [6.336, 9.82, -12.241], [6.655, 6.205, -12.198], [2.436, 3.043, -12.119], [0.222, 1.793, -12.075], [4.273, 4.754, -12.03], [6.429, 3.432, -11.955], [1.597, 11.719, -11.123], [5.992, 1.424, -10.026], [2.01, 6.779, -10.018], [5.991, 10.57, -9.844], [1.894, 9.609, -9.704], [6.055, 5.684, -9.747], [2.042, 1.908, -9.72], [3.94, 6.006, -8.405], [0.112, 6.001, -8.392], [7.93, 2.027, -8.349], [4.109, 2.008, -8.363], [4.004, 10.023, -8.343], [7.899, 10.009, -8.241], [0.005, 0.018, -6.994], [0.033, 4.017, -7.037], [-0.053, 7.985, -7.004], [3.997, 12.007, -7.013], [4.005, 4.023, -7.047], [4.038, 8.016, -7.039], [5.999, 0.01, -5.706], [6.018, 4.017, -5.743], [5.986, 7.985, -5.695], [2.008, 12.016, -5.71], [2.022, 3.993, -5.726], [2.002, 7.997, -5.746], [6.003, 10.005, -4.164], [6.003, 2.001, -4.164], [6.003, 6.003, -4.164], [2.001, 10.005, -4.164], [2.001, 2.001, -4.164], [2.001, 6.003, -4.164], [8.004, 10.005, -2.616], [0.0, 2.001, -2.616], [0.0, 6.003, -2.616], [4.002, 10.005, -2.616], [4.002, 2.001, -2.616], [4.002, 6.003, -2.616], [0.0, 0.0, -1.308], [0.0, 4.002, -1.308], [0.0, 8.004, -1.308], [4.002, 12.006, -1.308], [4.002, 4.002, -1.308], [4.002, 8.004, -1.308], [6.003, 0.0, 0.0], [6.003, 4.002, 0.0], [6.003, 8.004, 0.0], [2.001, 12.006, 0.0], [2.001, 4.002, 0.0], [2.001, 8.004, 0.0], [6.003, 10.005, 1.549], [6.003, 2.001, 1.549], [6.003, 6.003, 1.549], [2.001, 10.005, 1.549], [2.001, 2.001, 1.549], [2.001, 6.003, 1.549], [8.004, 10.005, 3.098], [0.0, 2.001, 3.098], [0.0, 6.003, 3.098], [4.002, 10.005, 3.098], [4.002, 2.001, 3.098], [4.002, 6.003, 3.098], [0.0, 0.0, 4.406], [0.0, 4.002, 4.406], [0.0, 8.004, 4.406], [4.002, 12.006, 4.406], [4.002, 4.002, 4.406], [4.002, 8.004, 4.406], [6.0, -0.027, 5.665], [6.006, 4.055, 5.751], [6.015, 8.078, 5.743], [2.0, 11.933, 5.726], [2.002, 3.975, 5.707], [1.993, 7.986, 5.723], [5.998, 1.967, 7.162], [1.965, 1.955, 7.214], [1.997, 5.972, 7.24], [6.074, 6.106, 7.292], [1.939, 9.939, 7.336], [6.004, 10.086, 7.336], [7.952, 1.905, 8.709], [3.999, 1.883, 8.704], [3.979, 9.874, 8.86], [4.014, 6.113, 8.875], [7.969, 10.038, 8.94], [0.079, 6.033, 8.958], [4.198, 4.006, 9.77], [7.884, 3.857, 9.979], [3.818, 11.86, 10.082], [7.959, 0.067, 10.228], [4.76, 8.047, 10.433], [7.684, 8.142, 10.45], [2.046, 6.394, 10.847], [2.113, 3.845, 10.958], [5.949, 3.657, 11.454], [5.799, 11.979, 11.578], [2.121, 8.59, 11.593], [1.927, 0.419, 11.585], [3.819, 2.134, 11.624], [4.798, 9.927, 12.146], [4.097, 6.525, 12.585], [0.097, 9.625, 12.775], [6.3, 7.872, 12.894], [0.112, 5.976, 12.942], [0.232, 3.516, 13.007], [2.507, 10.518, 13.06], [6.47, 1.758, 13.191], [2.512, 4.636, 13.189], [5.689, 4.663, 13.766], [1.734, 7.66, 14.002], [1.71, 1.623, 14.025], [5.728, 10.65, 14.188], [4.099, 2.601, 14.192], [0.06, 11.746, 14.224], [4.104, 8.55, 14.389], [3.342, 11.772, 15.182], [7.344, 8.696, 15.25], [3.333, 5.777, 15.292], [7.241, 2.832, 15.371], [5.944, 6.572, 15.562], [5.707, 0.734, 15.659], [1.712, 3.7, 15.675], [1.771, 9.663, 15.663], [4.878, 9.642, 16.664], [0.889, 6.597, 16.471], [4.853, 3.677, 16.622], [0.891, 0.642, 16.591], [3.253, 7.677, 17.009], [7.227, 4.69, 17.071], [3.221, 1.723, 16.925], [7.23, 10.706, 16.938], [6.44, 1.694, 17.953], [2.44, 10.702, 17.924], [6.444, 7.692, 17.926], [2.438, 4.701, 17.951], [4.783, 11.749, 18.23], [0.82, 8.671, 18.18], [4.816, 5.734, 18.24], [0.816, 2.708, 18.275], [3.998, 8.75, 19.252], [0.011, 5.762, 19.238], [3.995, 2.736, 19.217], [-0.008, 11.734, 19.208], [6.45, 9.658, 19.602], [2.437, 6.667, 19.617], [6.434, 3.676, 19.595], [2.428, 0.664, 19.597], [5.597, 6.665, 20.6], [1.601, 3.681, 20.627], [5.624, 0.652, 20.59], [1.595, 9.665, 20.546], [3.97, 4.693, 20.916], [-0.027, 1.692, 20.913], [3.961, 10.71, 20.915], [-0.047, 7.701, 20.902], [7.182, 10.722, 21.866], [3.176, 7.708, 21.871], [7.193, 4.708, 21.839], [3.2, 1.711, 21.843], [5.542, 8.766, 22.215], [1.529, 5.768, 22.255], [5.553, 2.733, 22.171], [1.548, 11.752, 22.181]]}, "structure_relaxed_in_r2scan": {"lattice_angstrom": [[8.004, 0.0, 0.0], [0.0, 12.006, 0.0], [-0.938, -3.156, 39.014]], "species": ["Ge", "Ge", "Ge", "Ge", "Ge", "Ge", "Ge", "Ge", "Ge", "Ge", "Ge", "Ti", "Ti", "Ti", "Ge", "Ti", "Ti", "Ti", "Ti", "Ti", "Ge", "P", "Ge", "P", "P", "P", "Ti", "Ti", "P", "P", "In", "In", "In", "In", "In", "In", "P", "P", "P", "P", "P", "P", "Ga", "Ga", "Ga", "Ga", "Ga", "Ga", "P", "P", "P", "P", "P", "P", "In", "In", "In", "In", "In", "In", "P", "P", "P", "P", "P", "P", "Ga", "Ga", "Ga", "Ga", "Ga", "Ga", "P", "P", "P", "P", "P", "P", "In", "In", "In", "In", "In", "In", "P", "P", "P", "P", "P", "P", "Ga", "Ga", "Ga", "Ga", "Ga", "Ga", "P", "P", "P", "P", "P", "P", "In", "In", "In", "In", "In", "In", "P", "P", "P", "P", "P", "P", "Ga", "Ga", "Ga", "Ga", "Ga", "Ga", "Ti", "P", "P", "Ge", "P", "P", "Ti", "P", "Ge", "Ge", "Ti", "Ge", "Ge", "Ti", "Ti", "Ti", "Ti", "Ti", "Ti", "Ti", "Ge", "Ge", "Ge", "Ge", "Ge", "Ge", "Ge", "Ge", "Ge", "Ge", "Ge", "Ge", "Ge", "Ge", "Ge", "Ti", "Ti", "Ti", "Ti", "Ti", "Ti", "Ti", "Ti", "Ge", "Ge", "Ge", "Ge", "Ge", "Ge", "Ge", "Ge", "Ge", "Ge", "Ge", "Ge", "Ge", "Ge", "Ge", "Ge", "Ti", "Ti", "Ti", "Ti", "Ti", "Ti", "Ti", "Ti", "Ge", "Ge", "Ge", "Ge"], "cartesian_positions_angstrom": [[1.667, 11.906, -15.862], [5.717, 2.907, -15.827], [1.723, 5.888, -15.838], [5.687, 8.933, -15.793], [4.085, 0.93, -15.531], [0.075, 9.879, -15.494], [4.143, 6.855, -15.461], [0.132, 3.841, -15.327], [7.369, 7.046, -14.643], [3.408, 4.089, -14.504], [7.331, 1.025, -14.333], [1.812, 1.94, -14.318], [1.746, 7.979, -14.321], [5.655, 11.04, -14.271], [3.322, 9.946, -14.289], [5.88, 4.925, -14.235], [0.823, 10.926, -13.303], [4.819, 2.047, -13.305], [5.053, 7.85, -13.284], [1.137, 5.063, -13.21], [3.26, 0.068, -12.875], [2.874, 6.732, -12.562], [-0.024, 8.302, -12.435], [6.282, 9.87, -12.254], [6.632, 6.188, -12.216], [2.432, 3.107, -12.132], [0.2, 1.885, -12.097], [4.244, 4.856, -12.015], [6.277, 3.358, -11.804], [1.63, 11.737, -11.158], [5.988, 1.392, -9.967], [2.039, 6.795, -10.043], [5.993, 10.579, -9.825], [1.9, 9.608, -9.726], [6.118, 5.646, -9.755], [2.052, 1.914, -9.759], [3.971, 5.971, -8.449], [0.159, 5.989, -8.385], [7.955, 2.015, -8.345], [4.088, 1.981, -8.338], [4.006, 10.003, -8.336], [7.906, 9.996, -8.246], [0.015, 0.01, -7.004], [0.051, 3.997, -7.036], [-0.034, 7.979, -7.008], [3.99, 11.984, -7.008], [4.01, 4.004, -7.058], [4.06, 7.991, -7.062], [6.002, 0.008, -5.704], [6.023, 4.016, -5.744], [6.0, 7.983, -5.694], [2.004, 12.01, -5.699], [2.032, 3.998, -5.717], [2.022, 7.991, -5.746], [6.003, 10.005, -4.164], [6.003, 2.001, -4.164], [6.003, 6.003, -4.164], [2.001, 10.005, -4.164], [2.001, 2.001, -4.164], [2.001, 6.003, -4.164], [8.004, 10.005, -2.616], [0.0, 2.001, -2.616], [0.0, 6.003, -2.616], [4.002, 10.005, -2.616], [4.002, 2.001, -2.616], [4.002, 6.003, -2.616], [0.0, 0.0, -1.308], [0.0, 4.002, -1.308], [0.0, 8.004, -1.308], [4.002, 12.006, -1.308], [4.002, 4.002, -1.308], [4.002, 8.004, -1.308], [6.003, 0.0, 0.0], [6.003, 4.002, 0.0], [6.003, 8.004, 0.0], [2.001, 12.006, 0.0], [2.001, 4.002, 0.0], [2.001, 8.004, 0.0], [6.003, 10.005, 1.549], [6.003, 2.001, 1.549], [6.003, 6.003, 1.549], [2.001, 10.005, 1.549], [2.001, 2.001, 1.549], [2.001, 6.003, 1.549], [8.004, 10.005, 3.098], [0.0, 2.001, 3.098], [0.0, 6.003, 3.098], [4.002, 10.005, 3.098], [4.002, 2.001, 3.098], [4.002, 6.003, 3.098], [0.0, 0.0, 4.406], [0.0, 4.002, 4.406], [0.0, 8.004, 4.406], [4.002, 12.006, 4.406], [4.002, 4.002, 4.406], [4.002, 8.004, 4.406], [6.001, -0.033, 5.668], [6.007, 4.051, 5.742], [6.017, 8.076, 5.736], [1.999, 11.926, 5.725], [2.0, 3.977, 5.706], [1.991, 7.983, 5.714], [5.997, 1.962, 7.166], [1.958, 1.951, 7.216], [1.995, 5.976, 7.254], [6.095, 6.096, 7.285], [1.943, 9.922, 7.342], [6.016, 10.077, 7.346], [7.95, 1.849, 8.718], [3.998, 1.937, 8.689], [3.985, 9.901, 8.852], [4.03, 6.175, 8.841], [7.979, 9.978, 8.951], [0.062, 6.0, 8.954], [4.178, 4.064, 9.767], [7.9, 3.82, 9.957], [3.843, 11.919, 10.052], [7.987, 0.006, 10.263], [4.551, 8.084, 10.498], [7.639, 8.08, 10.481], [2.081, 6.423, 10.874], [2.109, 3.884, 10.957], [5.97, 3.679, 11.475], [5.802, 11.99, 11.555], [2.08, 8.615, 11.582], [1.985, 0.432, 11.584], [3.838, 2.23, 11.665], [4.754, 9.961, 12.137], [4.108, 6.436, 12.61], [0.039, 9.61, 12.797], [6.249, 7.875, 12.886], [0.033, 5.93, 13.198], [0.173, 3.46, 13.031], [2.44, 10.498, 13.061], [6.364, 1.766, 13.224], [2.435, 4.646, 13.222], [5.683, 4.653, 13.828], [1.747, 7.644, 13.955], [1.682, 1.602, 14.002], [5.686, 10.66, 14.173], [4.048, 2.619, 14.224], [0.015, 11.74, 14.257], [4.094, 8.522, 14.393], [3.294, 11.742, 15.205], [7.277, 8.681, 15.268], [3.292, 5.755, 15.338], [7.23, 2.809, 15.403], [5.854, 6.577, 15.584], [5.636, 0.744, 15.674], [1.694, 3.673, 15.702], [1.696, 9.661, 15.653], [4.849, 9.675, 16.644], [0.862, 6.612, 16.49], [4.835, 3.674, 16.611], [0.863, 0.664, 16.588], [3.252, 7.696, 17.011], [7.226, 4.683, 17.08], [3.22, 1.702, 16.952], [7.231, 10.709, 16.928], [6.463, 1.707, 17.958], [2.451, 10.708, 17.922], [6.449, 7.71, 17.924], [2.456, 4.705, 17.971], [4.809, 11.742, 18.27], [0.839, 8.674, 18.202], [4.84, 5.738, 18.249], [0.841, 2.707, 18.299], [4.039, 8.756, 19.256], [0.056, 5.778, 19.228], [4.044, 2.74, 19.227], [0.035, 11.734, 19.214], [6.462, 9.707, 19.594], [2.455, 6.718, 19.606], [6.456, 3.711, 19.594], [2.446, 0.702, 19.592], [5.637, 6.721, 20.586], [1.65, 3.727, 20.589], [5.667, 0.695, 20.568], [1.633, 9.721, 20.536], [4.024, 4.731, 20.915], [0.028, 1.728, 20.892], [4.012, 10.747, 20.902], [0.006, 7.736, 20.899], [7.242, 10.769, 21.87], [3.245, 7.749, 21.882], [7.26, 4.753, 21.831], [3.251, 1.757, 21.845], [5.616, 8.814, 22.219], [1.619, 5.796, 22.236], [5.634, 2.742, 22.183], [1.621, 11.789, 22.208]]}}, {"contact_face": "(100)", "contact_strains_percent": [3.8, 2.3], "area_angstrom2": 80.1, "formula": "Ga19Ge41In20P45Ti24", "electron_barrier_eV": 0.76, "hole_barrier_eV": 0.98, "interface_energy_J_per_m2": 0.83, "rough_electron_barriers_at_the_semiconductors_upper_and_lower_faces_from_the_field_in_its_middle_eV": [0.7, 0.81], "k_mesh": [4, 4, 1], "largest_force_eV_per_angstrom": 0.105, "relaxation_settled": true, "thickest_mixed_layer_angstrom": 1.1, "contact_atoms": 65, "contact_atoms_over_3.6_angstrom_from_the_semiconductors": 41, "structure_from_the_learned_potential": {"lattice_angstrom": [[4.002, 8.004, 0.0], [-8.004, 4.002, 0.0], [-3.57, 0.543, 37.743]], "species": ["Ti", "Ge", "Ti", "Ge", "Ge", "Ge", "Ge", "Ge", "Ti", "Ge", "Ti", "Ge", "Ti", "Ge", "Ti", "Ti", "P", "Ge", "P", "P", "P", "P", "In", "In", "In", "In", "In", "P", "P", "P", "P", "P", "Ga", "Ga", "Ga", "Ga", "Ga", "P", "P", "P", "P", "P", "In", "In", "In", "In", "In", "P", "P", "P", "P", "P", "Ga", "Ga", "Ga", "Ga", "Ga", "P", "P", "P", "P", "P", "In", "In", "In", "In", "In", "P", "P", "P", "P", "P", "Ga", "Ga", "Ga", "Ga", "Ga", "P", "P", "P", "P", "P", "In", "In", "In", "In", "In", "P", "P", "P", "P", "P", "Ga", "Ga", "Ga", "Ga", "Ti", "P", "P", "P", "P", "P", "Ge", "Ge", "Ge", "Ti", "Ti", "Ti", "Ge", "Ge", "Ge", "Ti", "Ge", "Ge", "Ge", "Ti", "Ti", "Ge", "Ge", "Ge", "Ge", "Ti", "Ti", "Ge", "Ge", "Ge", "Ge", "Ge", "Ge", "Ti", "Ti", "Ge", "Ge", "Ti", "Ti", "Ge", "Ge", "Ge", "Ge", "Ge", "Ge", "Ti", "Ti", "Ge", "Ge", "Ti", "Ti", "Ge", "Ge"], "cartesian_positions_angstrom": [[-6.248, 5.299, -15.205], [-2.942, 1.936, -15.09], [-0.358, 7.304, -15.13], [-1.648, 4.585, -15.056], [-4.997, 7.81, -14.956], [-3.692, 10.862, -15.009], [-0.437, 1.695, -14.01], [-2.605, 8.103, -13.978], [0.721, 4.231, -13.889], [1.835, 6.793, -13.892], [-1.367, 10.548, -13.882], [-4.035, 4.885, -13.775], [-1.679, 5.919, -12.744], [-0.127, 8.52, -12.619], [-2.233, 2.812, -12.629], [-4.333, 9.502, -12.594], [-6.742, 3.551, -11.858], [2.772, 8.143, -11.832], [-0.322, 4.255, -11.635], [1.861, 3.943, -11.568], [-3.453, 4.628, -11.496], [-2.285, 8.05, -11.428], [-5.903, 5.68, -10.23], [2.054, 6.172, -9.935], [-1.939, 2.162, -9.909], [-2.038, 10.101, -9.803], [-2.062, 6.104, -9.7], [0.114, 1.958, -8.437], [-3.967, 2.009, -8.34], [0.056, 6.034, -8.353], [-4.133, 6.009, -8.299], [-4.04, 9.99, -8.263], [-4.002, 4.01, -7.007], [-4.049, 7.993, -6.979], [0.006, 0.026, -7.032], [0.05, 3.957, -7.089], [0.01, 8.022, -7.008], [-6.003, 3.998, -5.708], [1.974, 4.003, -5.694], [2.011, 8.016, -5.716], [-1.967, 3.999, -5.755], [-2.006, 7.997, -5.725], [-2.001, 10.005, -4.164], [-6.003, 6.003, -4.164], [2.001, 6.003, -4.164], [-2.001, 2.001, -4.164], [-2.001, 6.003, -4.164], [0.0, 10.005, -2.616], [-4.002, 6.003, -2.616], [-4.002, 10.005, -2.616], [0.0, 2.001, -2.616], [0.0, 6.003, -2.616], [-4.002, 4.002, -1.308], [-4.002, 8.004, -1.308], [0.0, 0.0, -1.308], [0.0, 4.002, -1.308], [0.0, 8.004, -1.308], [-6.003, 4.002, 0.0], [2.001, 4.002, 0.0], [2.001, 8.004, 0.0], [-2.001, 4.002, 0.0], [-2.001, 8.004, 0.0], [-2.001, 10.005, 1.549], [-6.003, 6.003, 1.549], [2.001, 6.003, 1.549], [-2.001, 2.001, 1.549], [-2.001, 6.003, 1.549], [0.0, 10.005, 3.098], [-4.002, 6.003, 3.098], [-4.002, 10.005, 3.098], [0.0, 2.001, 3.098], [0.0, 6.003, 3.098], [-4.002, 4.002, 4.406], [-4.002, 8.004, 4.406], [0.0, 0.0, 4.406], [0.0, 4.002, 4.406], [0.0, 8.004, 4.406], [-6.007, 4.005, 5.737], [1.987, 3.979, 5.726], [2.007, 7.98, 5.707], [-1.995, 4.01, 5.706], [-1.993, 8.009, 5.705], [-1.95, 1.992, 7.212], [-1.956, 6.016, 7.248], [-1.996, 9.993, 7.267], [1.943, 5.983, 7.262], [-6.053, 6.0, 7.311], [-3.97, 5.986, 8.772], [-4.038, 9.978, 8.785], [0.065, 9.941, 8.761], [-0.062, 2.11, 8.897], [-0.018, 6.006, 8.913], [-3.877, 3.933, 10.003], [3.865, 8.022, 10.018], [-3.993, 7.979, 10.057], [0.094, 8.019, 10.179], [-0.049, 4.098, 10.467], [-6.003, 3.964, 11.02], [-5.963, 7.658, 11.561], [-1.952, 8.28, 11.543], [2.062, 7.819, 11.616], [-2.153, 4.122, 11.642], [0.482, 5.814, 12.516], [-2.541, 10.374, 12.632], [-5.35, 5.375, 12.744], [-1.908, 1.954, 12.821], [-3.957, 7.786, 12.886], [3.102, 6.846, 13.943], [-4.237, 2.328, 13.889], [-1.661, 7.165, 13.893], [0.375, 1.366, 13.887], [-3.023, 4.832, 13.979], [1.933, 4.362, 14.216], [1.336, 8.473, 15.054], [-1.127, 3.293, 15.051], [-5.9, 3.861, 15.194], [0.14, 5.896, 15.201], [-3.195, 9.148, 15.197], [-4.572, 6.475, 15.33], [-3.513, 3.488, 16.377], [2.524, 5.651, 16.49], [1.072, 2.846, 16.441], [-0.893, 8.832, 16.401], [-2.222, 6.153, 16.478], [-0.278, 0.217, 16.363], [-5.24, 5.091, 17.693], [0.763, 7.188, 17.681], [-2.539, 10.578, 17.663], [-0.542, 4.532, 17.675], [-1.883, 1.866, 17.656], [-3.892, 7.857, 17.697], [-1.536, 7.566, 18.922], [0.47, 1.535, 18.908], [3.117, 6.855, 18.92], [-2.879, 4.856, 18.922], [-4.237, 2.156, 18.902], [1.755, 4.151, 18.922], [-3.278, 9.134, 20.174], [-1.196, 3.155, 20.142], [-4.532, 6.556, 20.175], [1.479, 8.579, 20.14], [0.112, 5.869, 20.159], [-5.876, 3.864, 20.185], [-3.515, 3.547, 21.354], [2.431, 5.647, 21.394], [1.132, 2.843, 21.449], [-0.91, 8.845, 21.358], [-2.2, 6.1, 21.408], [-0.186, 0.146, 21.38]]}, "structure_relaxed_in_r2scan": {"lattice_angstrom": [[4.002, 8.004, 0.0], [-8.004, 4.002, 0.0], [-3.587, 0.526, 37.786]], "species": ["Ti", "Ge", "Ti", "Ge", "Ge", "Ge", "Ge", "Ge", "Ti", "Ge", "Ti", "Ge", "Ti", "Ge", "Ti", "Ti", "P", "Ge", "P", "P", "P", "P", "In", "In", "In", "In", "In", "P", "P", "P", "P", "P", "Ga", "Ga", "Ga", "Ga", "Ga", "P", "P", "P", "P", "P", "In", "In", "In", "In", "In", "P", "P", "P", "P", "P", "Ga", "Ga", "Ga", "Ga", "Ga", "P", "P", "P", "P", "P", "In", "In", "In", "In", "In", "P", "P", "P", "P", "P", "Ga", "Ga", "Ga", "Ga", "Ga", "P", "P", "P", "P", "P", "In", "In", "In", "In", "In", "P", "P", "P", "P", "P", "Ga", "Ga", "Ga", "Ga", "Ti", "P", "P", "P", "P", "P", "Ge", "Ge", "Ge", "Ti", "Ti", "Ti", "Ge", "Ge", "Ge", "Ti", "Ge", "Ge", "Ge", "Ti", "Ti", "Ge", "Ge", "Ge", "Ge", "Ti", "Ti", "Ge", "Ge", "Ge", "Ge", "Ge", "Ge", "Ti", "Ti", "Ge", "Ge", "Ti", "Ti", "Ge", "Ge", "Ge", "Ge", "Ge", "Ge", "Ti", "Ti", "Ge", "Ge", "Ti", "Ti", "Ge", "Ge"], "cartesian_positions_angstrom": [[-6.185, 5.35, -15.252], [-2.988, 1.99, -15.112], [-0.336, 7.308, -15.163], [-1.673, 4.549, -15.022], [-4.974, 7.862, -14.961], [-3.696, 10.918, -14.996], [-0.3, 1.693, -13.983], [-2.567, 8.088, -14.036], [0.734, 4.246, -13.872], [1.826, 6.834, -13.856], [-1.409, 10.576, -13.861], [-4.107, 4.975, -13.74], [-1.778, 5.876, -12.735], [-0.092, 8.569, -12.716], [-2.183, 2.755, -12.66], [-4.278, 9.474, -12.65], [-6.729, 3.527, -11.763], [2.812, 8.098, -11.771], [-0.351, 4.238, -11.644], [1.878, 4.035, -11.506], [-3.473, 4.478, -11.516], [-2.244, 8.052, -11.465], [-5.919, 5.73, -10.225], [2.039, 6.198, -9.899], [-1.956, 2.136, -9.922], [-2.063, 10.035, -9.773], [-2.034, 6.07, -9.787], [0.104, 1.961, -8.434], [-3.977, 1.996, -8.338], [0.034, 6.04, -8.339], [-4.098, 5.991, -8.335], [-4.053, 9.977, -8.234], [-3.999, 4.002, -7.019], [-4.049, 7.962, -6.988], [0.001, 0.026, -7.025], [0.044, 3.961, -7.089], [-0.004, 8.017, -7.0], [-6.001, 4.0, -5.71], [1.975, 3.998, -5.694], [2.004, 8.016, -5.71], [-1.97, 4.0, -5.749], [-2.018, 7.997, -5.715], [-2.001, 10.005, -4.164], [-6.003, 6.003, -4.164], [2.001, 6.003, -4.164], [-2.001, 2.001, -4.164], [-2.001, 6.003, -4.164], [0.0, 10.005, -2.616], [-4.002, 6.003, -2.616], [-4.002, 10.005, -2.616], [0.0, 2.001, -2.616], [0.0, 6.003, -2.616], [-4.002, 4.002, -1.308], [-4.002, 8.004, -1.308], [0.0, 0.0, -1.308], [0.0, 4.002, -1.308], [0.0, 8.004, -1.308], [-6.003, 4.002, 0.0], [2.001, 4.002, 0.0], [2.001, 8.004, 0.0], [-2.001, 4.002, 0.0], [-2.001, 8.004, 0.0], [-2.001, 10.005, 1.549], [-6.003, 6.003, 1.549], [2.001, 6.003, 1.549], [-2.001, 2.001, 1.549], [-2.001, 6.003, 1.549], [0.0, 10.005, 3.098], [-4.002, 6.003, 3.098], [-4.002, 10.005, 3.098], [0.0, 2.001, 3.098], [0.0, 6.003, 3.098], [-4.002, 4.002, 4.406], [-4.002, 8.004, 4.406], [0.0, 0.0, 4.406], [0.0, 4.002, 4.406], [0.0, 8.004, 4.406], [-6.008, 4.009, 5.73], [1.986, 3.991, 5.719], [2.004, 7.977, 5.713], [-1.992, 4.019, 5.702], [-1.992, 8.004, 5.707], [-1.945, 2.002, 7.212], [-1.936, 6.016, 7.267], [-2.002, 9.996, 7.262], [1.926, 5.976, 7.287], [-6.053, 6.009, 7.3], [-3.974, 6.006, 8.751], [-4.039, 9.99, 8.78], [0.064, 9.953, 8.74], [-0.047, 2.135, 8.886], [-0.021, 5.977, 8.965], [-3.873, 3.95, 9.965], [3.864, 8.05, 10.009], [-3.95, 7.99, 10.041], [0.137, 8.041, 10.163], [-0.046, 4.064, 10.561], [-5.993, 3.946, 10.993], [-5.891, 7.624, 11.566], [-1.959, 8.242, 11.446], [2.076, 7.83, 11.602], [-2.195, 4.11, 11.642], [0.431, 5.867, 12.555], [-2.512, 10.332, 12.576], [-5.344, 5.38, 12.694], [-1.922, 1.951, 12.815], [-3.884, 7.809, 12.868], [3.149, 6.862, 13.952], [-4.269, 2.316, 13.863], [-1.657, 7.162, 13.96], [0.383, 1.409, 13.859], [-3.041, 4.814, 13.963], [1.94, 4.393, 14.146], [1.326, 8.474, 15.014], [-1.147, 3.296, 15.037], [-5.917, 3.876, 15.211], [0.133, 5.883, 15.245], [-3.181, 9.231, 15.206], [-4.592, 6.446, 15.289], [-3.532, 3.484, 16.379], [2.512, 5.6, 16.487], [1.081, 2.869, 16.406], [-0.904, 8.825, 16.402], [-2.234, 6.174, 16.493], [-0.296, 0.239, 16.358], [-5.271, 5.125, 17.725], [0.786, 7.219, 17.668], [-2.551, 10.585, 17.688], [-0.575, 4.504, 17.677], [-1.894, 1.872, 17.658], [-3.896, 7.849, 17.691], [-1.564, 7.517, 18.943], [0.419, 1.527, 18.954], [3.103, 6.891, 18.948], [-2.897, 4.855, 18.947], [-4.221, 2.187, 18.948], [1.775, 4.209, 18.952], [-3.274, 9.146, 20.182], [-1.192, 3.216, 20.187], [-4.553, 6.556, 20.229], [1.427, 8.553, 20.186], [0.088, 5.87, 20.179], [-5.895, 3.867, 20.211], [-3.549, 3.556, 21.401], [2.419, 5.656, 21.416], [1.112, 2.85, 21.472], [-0.945, 8.854, 21.426], [-2.206, 6.082, 21.45], [-0.188, 0.165, 21.421]]}}], "notes_on_the_results": {"notes": ["in cells 1 and 2 the two interfaces together are rich in the semiconductor's anions, as the search could choose among a face's endings and add atoms; a real contact with fewer to draw on could have another barrier", "the search could add or remove atoms at the chemical potentials given, as if from a reservoir, and the interface energy includes what that gained; had the two crystals been their only source, with pure elements left over or the alloy's proportions shifted, the same cells would give 1.23 J/m², or less if those elements reacted in turn", "along (001) this ordered alloy is a stack of pure planes, and the search tried only three of each face's four endings, so which parent compound's layer meets the contact, and a surplus of up to a plane, may come from that limit or from only a slight preference"]}, "run_times": ["structure search with the learned potential PET-MAD, 2 runs (149 to 191 atoms): 677 to 884 s each on 16 vCPUs (AMD EPYC).", "r²SCAN relaxation in our DFT code, 2 runs (149 to 191 atoms): 668 to 678 s each on 16 vCPUs (Intel Xeon).", "r²SCAN single point in our DFT code (191 atoms): 514 s on 60 vCPUs (Intel Xeon).", "r²SCAN single point in our DFT code (149 atoms): 313 s on 16 vCPUs (Intel Xeon)."]}